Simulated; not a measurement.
{"material": "amorphous SiO₂/largely crystalline HfO₂ with an oxide layer of 75% Sr and 25% Ti", "family": "dipole layers between amorphous silica and largely crystalline hafnia", "design": {"dopant": "Ti", "codopant": "Sr", "share": 75}, "added_cations_1e14_per_cm2": {"Sr": 5.44, "Ti": 1.81}, "method": "Learned potentials made this structure. NEP89 quenched the two films, and PET-MAD relaxed them, and then, with every mass set to 25 u, melted the middle of the stack at 5000 K, held it at 3200 K for 4.5 ps, cooled it to 1400 K in 9 ps and then to 100 K, and relaxed it. r²SCAN at 500 eV (PAW, Γ point, dipole correction) then relaxed it for up to 12 steps, towards 0.12 eV/Å. Atoms tagged 0 stayed where the potentials put them, and those tagged 2 moved as one body. The undoped stacks' and crystalline oxides' values were calculated beforehand in the DFT code, with the same PAW files. A threshold shift is the vacuum step of a blank, which is the same stack with a layer of HfO₂, less this stack's.", "check_against_measurements": "This method missed its check: for six elements, differences between mean shifts were 0.32 V off, where 0.25 was allowed and predicting no change gives 0.44. That supports a large change's direction, and not its size. The other quantities are unchecked. Measured with Sr alone, in other stacks: the most negative of five caps of unknown dose (Kirsch et al., Applied Physics Letters, 2008), whose shifts were 0.25 to 0.6 V in size (Sivasubramani et al., VLSI Symposium 2007). Measured with Ti alone, in other stacks: about +0.25 V for 1 nm of its oxide (Maeng et al., Applied Physics Letters 96, 082905, 2010).", "limits": "There is no silicon channel, gate metal or fixed charge, and the layer was put at the interface by hand. The potentials have no explicit long-range electrostatics. PET-MAD's energies favour large dipoles more than r²SCAN's do, so it probably exaggerates differences between layers. The slab's free faces can set its gap. The melt's height is fixed by an assumed volume for each oxide, which the added thickness mostly repeats.", "note": "This is one small glass. Its step scatters from glass to glass by 0.6 to 1.2 V, depending on the layer, so only the mean of many is a prediction. A state's shares are as the DFT code divides it among the atoms, and another division would give other shares.", "zero_of_the_shifts": "The blank only adds HfO₂ to HfO₂, which should shift nothing, yet its vacuum step lies 0.26 ± 0.05 V from that of the stack with no layer, for an unknown cause. So the zero of these shifts is unsure by about that much, and those from the blank were mostly more negative than the measured ones.", "threshold_shift_of_all_cells_V": {"mean": -0.927, "standard_error": 0.08, "cells": 128, "mean_from_the_stack_with_no_layer": -0.662}, "r2SCAN": {"vacuum_step_hafnia_less_silica_eV": -1.49, "slab_gap_eV": 3.246, "highest_filled_state_shares": {"Si": 0.04, "O": 0.94, "Hf": 0.0, "Sr": 0.01, "Ti": 0.0}, "lowest_empty_state_shares": {"Si": 0.01, "O": 0.2, "Hf": 0.03, "Sr": 0.01, "Ti": 0.74}, "threshold_shift_V": 0.01, "largest_force_left_eV_per_angstrom": 0.11, "dopants": {"Sr": {"effective_coordination_number": 5.71, "oxygen_bond_angstrom": 2.543, "share_of_its_oxygens_on_Si": 0.41, "share_of_its_oxygens_on_Hf": 0.59}, "Ti": {"effective_coordination_number": 4.02, "oxygen_bond_angstrom": 1.858, "share_of_its_oxygens_on_Si": 0.38, "share_of_its_oxygens_on_Hf": 0.62}}, "Si_O_Si_bridges": 45, "oxygens_on_one_Si": 7, "O_O_bonds": 0}, "structure_from_the_learned_potentials": {"cell_angstrom": [10.5, 10.5, 29.0], "elements": "Si O Si O O O O O O Si O O Si O O O Si O O O Si O O O Si O O O O O Si O Si Si Si Si Si Si O O O O O Si Si O O O Si O O Si O Si Si O O Si O Si O O O O Si O O O O O Si O O Hf O O O O O O O O Hf Hf O Hf O O Hf O O O O O O O O O Hf Hf Hf Hf Hf Hf Hf O Hf O O O O O Hf Hf Hf Hf O O O Hf O O O Hf O O O Hf O O O O O Hf Hf O O O O Hf O Hf O O Sr O O Sr Ti Sr O O O Sr O O O Sr O Ti O Sr", "tags": "001010011000010001111111000001010000111000110110110101100110010001101110211221221112112121212112221212111221111211212211222211222212122112121221111111111111111111", "positions_angstrom": [[4.132, 8.754, 5.891], [2.688, 8.373, 5.189], [7.769, 10.19, 12.478], [7.721, 10.191, 6.252], [8.681, 8.92, 11.916], [3.812, 10.216, 6.499], [1.936, 1.716, 6.009], [4.113, 2.974, 10.175], [3.681, 9.172, 12.186], [5.612, 3.394, 6.603], [0.353, 2.418, 8.099], [10.269, 0.332, 6.605], [8.254, 7.881, 8.426], [9.323, 2.916, 10.264], [8.756, 3.938, 7.861], [3.432, 5.638, 8.309], [9.342, 2.672, 8.692], [2.046, 1.434, 10.807], [2.109, 6.97, 12.257], [6.725, 2.672, 10.601], [3.442, 7.698, 11.597], [5.823, 5.047, 10.414], [8.08, 4.475, 14.93], [1.416, 6.108, 9.932], [0.407, 1.832, 6.561], [3.043, 1.366, 8.278], [9.001, 9.326, 8.409], [4.945, 4.82, 6.179], [0.233, 7.231, 5.51], [10.002, 6.776, 11.691], [9.237, 6.753, 5.949], [3.34, 7.812, 9.975], [8.638, 3.799, 6.234], [2.546, 6.866, 8.934], [3.883, 5.871, 6.754], [1.753, 7.31, 6.036], [0.942, 5.998, 11.507], [6.634, 4.028, 14.282], [4.446, 0.387, 10.295], [9.83, 2.774, 5.733], [2.514, 5.866, 5.859], [5.71, 3.415, 8.207], [6.334, 2.436, 14.084], [4.8, 1.77, 14.268], [7.04, 8.724, 6.033], [5.812, 4.79, 13.101], [8.381, 3.632, 12.562], [8.46, 1.379, 8.214], [5.583, 3.524, 9.82], [8.352, 1.032, 11.783], [4.424, 7.41, 6.779], [8.54, 7.395, 11.408], [5.634, 8.903, 5.229], [5.968, 5.795, 11.837], [8.161, 2.583, 11.357], [9.16, 6.843, 7.572], [8.917, 5.226, 5.521], [3.306, 1.541, 9.882], [8.053, 7.317, 9.884], [3.354, 1.25, 6.71], [6.888, 8.104, 7.554], [0.741, 4.61, 12.33], [7.098, 3.296, 5.937], [4.581, 2.198, 6.198], [8.854, 0.055, 7.364], [4.347, 1.099, 12.839], [6.232, 9.915, 12.025], [1.863, 7.658, 7.656], [7.358, 6.577, 12.15], [4.692, 6.77, 12.032], [4.704, 10.398, 11.802], [8.114, 7.74, 5.286], [9.08, 1.565, 23.757], [5.573, 2.967, 19.846], [7.793, 5.127, 20.186], [6.271, 1.563, 23.807], [9.08, 5.067, 23.754], [8.208, 7.422, 19.113], [1.341, 3.314, 21.995], [3.836, 8.564, 23.758], [4.244, 9.613, 17.759], [2.231, 4.983, 20.152], [3.514, 5.372, 18.745], [10.375, 10.312, 23.384], [1.454, 0.464, 17.863], [1.461, 3.15, 19.449], [3.831, 1.57, 23.753], [5.189, 5.023, 19.932], [7.708, 1.564, 22.284], [6.028, 8.608, 20.179], [3.872, 6.813, 21.798], [1.205, 0.488, 14.988], [9.086, 8.566, 23.757], [10.277, 4.291, 19.71], [6.449, 6.274, 17.544], [3.828, 5.067, 23.758], [6.27, 5.063, 23.808], [3.866, 3.321, 21.798], [6.326, 6.687, 19.652], [5.125, 6.814, 23.384], [9.059, 8.534, 17.504], [2.459, 5.065, 22.282], [0.841, 0.027, 19.766], [8.758, 3.016, 19.035], [5.337, 8.105, 16.951], [6.591, 3.314, 21.994], [10.378, 6.814, 23.379], [1.018, 3.306, 17.436], [10.197, 9.15, 19.032], [7.421, 1.983, 20.133], [5.783, 4.476, 15.631], [9.117, 3.313, 21.8], [0.41, 5.382, 16.89], [0.222, 1.382, 16.457], [7.708, 5.064, 22.283], [4.453, 9.754, 19.78], [9.12, 10.313, 21.8], [1.021, 5.065, 23.805], [4.268, 7.528, 15.528], [9.617, 6.178, 19.817], [1.02, 1.563, 23.811], [6.277, 8.566, 23.809], [6.594, 10.313, 21.992], [5.12, 3.314, 23.382], [2.463, 5.696, 17.011], [6.68, 3.47, 18.136], [6.596, 6.816, 21.997], [5.128, 10.312, 23.382], [1.344, 10.315, 21.995], [3.87, 10.311, 21.801], [4.926, 1.144, 19.445], [9.12, 6.816, 21.797], [10.234, 7.502, 16.284], [2.463, 8.565, 22.284], [2.457, 1.565, 22.284], [2.321, 1.504, 20.238], [4.431, 7.204, 18.648], [1.347, 6.816, 21.99], [10.319, 1.776, 19.636], [10.371, 3.313, 23.384], [0.518, 6.632, 18.547], [7.712, 8.564, 22.285], [1.027, 8.563, 23.807], [2.484, 9.07, 20.026], [3.58, 1.472, 17.095], [7.174, 8.913, 16.838], [8.931, 2.169, 17.256], [1.806, 1.988, 13.029], [7.186, 4.752, 16.909], [3.543, 5.402, 14.709], [3.634, 2.834, 14.603], [9.574, 10.204, 16.498], [10.3, 2.665, 14.568], [2.019, 8.363, 17.531], [3.676, 3.379, 18.615], [5.024, 0.687, 15.413], [0.321, 5.283, 14.916], [7.358, 0.748, 15.986], [8.952, 4.974, 17.602], [9.825, 4.159, 13.841], [8.094, 10.172, 14.024], [10.263, 9.115, 14.337]]}, "structure_after_r2SCAN": {"cell_angstrom": [10.5, 10.5, 29.0], "elements": "Si O Si O O O O O O Si O O Si O O O Si O O O Si O O O Si O O O O O Si O Si Si Si Si Si Si O O O O O Si Si O O O Si O O Si O Si Si O O Si O Si O O O O Si O O O O O Si O O Hf O O O O O O O O Hf Hf O Hf O O Hf O O O O O O O O O Hf Hf Hf Hf Hf Hf Hf O Hf O O O O O Hf Hf Hf Hf O O O Hf O O O Hf O O O Hf O O O O O Hf Hf O O O O Hf O Hf O O Sr O O Sr Ti Sr O O O Sr O O O Sr O Ti O Sr", "tags": "001010011000010001111111000001010000111000110110110101100110010001101110211221221112112121212112221212111221111211212211222211222212122112121221111111111111111111", "positions_angstrom": [[4.132, 8.754, 5.891], [2.688, 8.373, 5.189], [7.804, 10.205, 12.403], [7.721, 10.191, 6.252], [8.7, 8.966, 11.764], [3.812, 10.216, 6.499], [1.936, 1.716, 6.009], [4.055, 3.001, 10.164], [3.703, 9.214, 12.154], [5.612, 3.394, 6.603], [0.353, 2.418, 8.099], [10.269, 0.332, 6.605], [8.254, 7.881, 8.426], [9.266, 2.974, 10.261], [8.756, 3.938, 7.861], [3.432, 5.638, 8.309], [9.342, 2.672, 8.692], [2.084, 1.338, 10.814], [1.999, 7.123, 12.194], [6.647, 2.749, 10.598], [3.4, 7.747, 11.583], [5.732, 5.14, 10.316], [8.323, 4.672, 14.711], [1.378, 6.157, 9.892], [0.407, 1.832, 6.561], [3.043, 1.366, 8.278], [9.001, 9.326, 8.409], [4.945, 4.82, 6.179], [0.233, 7.231, 5.51], [9.917, 6.736, 11.693], [9.237, 6.753, 5.949], [3.363, 7.81, 9.958], [8.638, 3.799, 6.234], [2.546, 6.866, 8.934], [3.883, 5.871, 6.754], [1.753, 7.31, 6.036], [0.904, 6.078, 11.453], [6.983, 4.021, 13.924], [4.514, 0.415, 10.26], [9.83, 2.774, 5.733], [2.514, 5.866, 5.859], [5.71, 3.415, 8.207], [6.529, 2.43, 13.949], [4.992, 1.827, 14.19], [7.04, 8.724, 6.033], [5.862, 4.75, 12.94], [8.233, 3.687, 12.56], [8.46, 1.379, 8.214], [5.512, 3.585, 9.797], [8.299, 1.079, 11.705], [4.424, 7.41, 6.779], [8.49, 7.422, 11.374], [5.634, 8.903, 5.229], [5.896, 5.846, 11.764], [8.081, 2.624, 11.32], [9.16, 6.843, 7.572], [8.917, 5.226, 5.521], [3.323, 1.521, 9.874], [8.034, 7.264, 9.852], [3.354, 1.25, 6.71], [6.888, 8.104, 7.554], [0.784, 4.642, 12.194], [7.098, 3.296, 5.937], [4.581, 2.198, 6.198], [8.854, 0.055, 7.364], [4.452, 1.153, 12.787], [6.259, 9.887, 12.01], [1.863, 7.658, 7.656], [7.239, 6.702, 12.107], [4.564, 6.727, 12.08], [4.751, 10.421, 11.771], [8.114, 7.74, 5.286], [9.239, 1.839, 23.565], [5.787, 3.214, 19.658], [8.003, 5.379, 20.001], [6.43, 1.837, 23.615], [9.24, 5.341, 23.562], [8.394, 7.606, 18.896], [1.5, 3.588, 21.803], [3.995, 8.838, 23.566], [4.482, 9.833, 17.61], [2.376, 5.281, 19.957], [3.74, 5.637, 18.63], [10.534, 10.586, 23.191], [1.67, 0.618, 17.682], [1.664, 3.399, 19.22], [3.99, 1.844, 23.561], [5.408, 5.273, 19.8], [7.867, 1.838, 22.092], [6.256, 8.858, 20.009], [4.031, 7.087, 21.606], [1.469, 0.644, 14.832], [9.245, 8.84, 23.565], [10.482, 4.581, 19.359], [6.574, 6.446, 17.309], [3.987, 5.341, 23.566], [6.429, 5.337, 23.616], [4.024, 3.595, 21.606], [6.536, 6.936, 19.449], [5.284, 7.088, 23.192], [9.342, 8.637, 17.298], [2.618, 5.339, 22.09], [1.02, 0.256, 19.573], [8.957, 3.239, 18.781], [5.551, 8.329, 16.763], [6.75, 3.588, 21.802], [10.536, 7.088, 23.187], [1.244, 3.429, 17.214], [10.246, 9.498, 18.874], [7.623, 2.249, 19.95], [6.093, 4.504, 15.354], [9.276, 3.587, 21.608], [0.566, 5.621, 16.726], [0.435, 1.528, 16.276], [7.866, 5.338, 22.091], [4.656, 9.986, 19.617], [9.279, 10.587, 21.608], [1.18, 5.339, 23.613], [4.348, 7.726, 15.452], [9.804, 6.434, 19.672], [1.179, 1.837, 23.619], [6.436, 8.84, 23.617], [6.753, 10.587, 21.8], [5.279, 3.588, 23.189], [2.593, 5.935, 16.961], [6.867, 3.683, 17.952], [6.755, 7.09, 21.805], [5.287, 10.586, 23.19], [1.503, 10.589, 21.803], [4.029, 10.585, 21.609], [5.126, 1.379, 19.293], [9.279, 7.09, 21.605], [10.463, 7.61, 15.938], [2.622, 8.839, 22.092], [2.616, 1.839, 22.092], [2.503, 1.771, 20.041], [4.662, 7.461, 18.483], [1.506, 7.09, 21.798], [10.531, 2.044, 19.432], [10.53, 3.587, 23.192], [0.492, 7.064, 18.261], [7.871, 8.838, 22.093], [1.186, 8.837, 23.615], [2.662, 9.312, 19.842], [3.792, 1.685, 16.988], [7.44, 9.013, 16.662], [9.125, 2.303, 17.059], [2.01, 2.177, 12.961], [7.341, 4.931, 16.657], [3.856, 5.467, 14.7], [3.858, 2.919, 14.554], [9.837, 10.31, 16.277], [10.412, 2.727, 14.394], [2.29, 8.622, 17.198], [3.881, 3.657, 18.441], [5.217, 0.742, 15.334], [0.62, 5.286, 14.775], [7.572, 0.846, 15.862], [9.118, 5.102, 17.305], [10.022, 4.286, 13.755], [8.236, 10.188, 13.917], [10.502, 9.298, 14.1]]}, "run_times": ["melt and quench of 2 cells with the learned potential PET-MAD, 64 runs (162 atoms): 2,042 to 5,028 s each on 4 vCPUs (AMD EPYC, Intel Xeon).", "r²SCAN relaxation, 128 runs (162 atoms): 118 to 1,230 s each on 16 vCPUs (AMD EPYC, Intel Xeon).", "HSE06 single point, 4 runs (162 atoms): 370 to 527 s each on 16 vCPUs (AMD EPYC)."]}